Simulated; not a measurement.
{"formula": "Sr8In2Si", "space_group": "Immm", "property": "relaxed structure and formation energy", "method": {"name": "r²SCAN", "program": "dft", "known_error": "On alloys and other crystals with few anions or none in our tests, it missed measured formation enthalpies by 0.05 eV per atom and volumes by 1.5% on average. Its competing phases and elements may have used any of our builds. Put on one zero, their energies agreed within 0.13 meV per atom in nine of ten, but about one magnetic run in fifty ended in another state."}, "notes": ["A learned potential took the relaxation's first steps, and DFT finished it. No distortion of lower symmetry was looked for, except any that an order of spins or orbitals brings, so the crystal may be unstable against one.", "The hull is built from a list of measured and predicted phases of these elements, in the same method. Most of those were relaxed by a learned potential and then loosely by DFT, which in a few left the potential's cell as it was.", "The states at the Fermi level are averaged over about 0.1 eV.", "A label such as Sr1 counts that element's sites, in the structure's order.", "The formation energy is relative to fcc Sr (ferromagnetic in r²SCAN, unlike the real metal; the moments lower that metal by about 8 meV per Sr atom), tetragonal In and diamond Si.", "Our list of phases has no other structure of this formula, so none was compared."], "caution": "Some of these results are doubtful; see the notes after them.", "structure": {"cell": {"a": 5.817, "b": 7.836, "c": 18.714}, "sites": [["Sr", "4g", 0, 0.2451, 0], ["Sr", "4i", 0, 0, 0.2051], ["Sr", "8l", 0, 0.2389, 0.371], ["In", "4j", 0.5, 0, 0.321], ["Si", "2b", 0, 0.5, 0.5]], "relaxed_in": "r²SCAN", "before_relaxation": {"source": "a calculated one from the Alexandria database", "space_group": "Immm", "cell": {"a": 5.856, "b": 7.866, "c": 18.641}, "sites": [["Sr", "4g", 0, 0.2456, 0], ["Sr", "4i", 0, 0, 0.2028], ["Sr", "8l", 0, 0.2398, 0.3705], ["In", "4j", 0.5, 0, 0.3217], ["Si", "2b", 0, 0.5, 0.5]]}}, "values": {"formation_energy_eV_per_atom": -0.282, "energy_above_hull_meV_per_atom": 94, "cohesive_energy_eV_per_atom": 2.45, "band_gap_eV": 0.0, "states_at_fermi_level_per_eV_per_atom": 0.26, "unenhanced_sommerfeld_coefficient_mJ_per_K2_per_mol_of_atoms": 0.6, "density_g_per_cm3": 3.73, "volume_Å3_per_atom": 38.78, "magnetic_order": "ferromagnetic", "kind_of_order_is_decided_in_this_method": false, "net_moment_μB_per_formula_unit": 1.83, "dimensions_of_bonding": 3, "is_polar": false, "nearest_neighbours_Å": {"Sr–Si": 3.16, "Sr–In": 3.58, "Sr–Sr": 3.63}, "neighbours": {"Sr1": "2 Si at 3.49 Å, 8 Sr at 3.78 to 4.29 Å and 2 In at 3.90 Å", "Sr2": "8 Sr (2 at 3.63, 4 at 3.83 and 2 at 4.29 Å) and 4 In (2 at 3.63 and 2 at 3.95 Å)", "Sr3": "1 Si at 3.16 Å, 3 In (2 at 3.58 and 1 at 4.13 Å) and 7 Sr at 3.63 to 4.09 Å", "In": "12 Sr at 3.58 to 4.13 Å [anticuboctahedron]", "Si": "8 Sr (4 at 3.16 and 4 at 3.49 Å) [cube]"}, "lowest_mixture_of_other_formulas": [{"formula": "Sr28In11", "space_group": "Imm2", "share_of_atoms": 0.645, "formation_energy_eV_per_atom": -0.388, "structure_is_from": "the Materials Project"}, {"formula": "Sr2Si", "space_group": "Pnma", "share_of_atoms": 0.273, "formation_energy_eV_per_atom": -0.463, "structure_is_from": "the Materials Project"}, {"formula": "Sr", "share_of_atoms": 0.083}], "energy_above_that_mixture_meV_per_atom": 94}, "notes_on_the_results": {"notes": ["The magnetic order is undecided, since a rougher run with opposed spins, which are slight within the atomic spheres, ended near or below parallel spins and wasn't followed up. DFT often gives a metal weak moments that the real one lacks, so this one's may not be real."]}, "run_times": {"relaxation_and_ground_state": ["The learned potential PET-MAD, first guess at the structure, which DFT may not use (11 atoms): 12 s on 4 vCPUs (AMD EPYC).", "r²SCAN single point, 5 runs (11 atoms): from 14 s (72 k-points, light settings) to 35 s (72 k-points, spin-polarised, light settings) on 4 vCPUs (Intel Xeon), summing to 2.1 min.", "r²SCAN single point, 4 runs (spin-polarised, light settings): from 17 s to 24 s (both of those: 22 atoms, 36 k-points) on 16 vCPUs (Intel Xeon), summing to 84 s.", "r²SCAN relaxation, 5 runs (11 atoms): from 18 s (240 k-points, spin-polarised, 2 steps) to 29 s (240 k-points, 5 steps) on 16 vCPUs, summing to 1.9 min.", "r²SCAN single point with band energies (11 atoms, 240 k-points, bands at 108 k-points, spin-polarised): 46 s on 16 vCPUs (Intel Xeon).", "Together these used 73 vCPU-minutes."]}}